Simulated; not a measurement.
{"formula": "TlHgMn2Cl8", "space_group": "P-1", "property": "effective masses", "method": {"name": "r²SCAN+U+rVV10 without spin–orbit coupling or phonons, as the bare bands' conductivity masses, averaged over each edge's carriers at 300 K", "program": "The DFT code and BoltzTraP2 26.3.1", "known_error": "Our tests don't cover masses that fail their checks, or that are from a gap under 0.1 eV."}, "notes": ["These masses can depend strongly on the U, and with the same U two codes differed by a quarter in one of our tests. Real carriers in such a crystal may hop as small polarons, which are left out.", "The remaining notes are on the crystal's structure and ground state.", "In our tests on five chlorides and bromides, the gap in r²SCAN with a U was up to 1.5 eV too narrow.", "r²SCAN+U+rVV10 can choose the wrong magnetic order, or give one to a crystal that really has none."], "caution": "Some of these results are doubtful; see the notes after them.", "structure": {"cell": {"a": 6.22, "b": 6.221, "c": 9.278, "alpha": 68.14, "beta": 77.07, "gamma": 65.95}, "sites": [["Tl", "1a", 0, 0, 0], ["Hg", "1b", 0, 0, 0.5], ["Mn", "2i", 0.403, 0.4588, 0.2125], ["Cl", "2i", 0.0319, 0.4405, 0.3199], ["Cl", "2i", 0.3386, 0.3644, 0.9951], ["Cl", "2i", 0.3531, 0.7713, 0.3112], ["Cl", "2i", 0.3021, 0.9345, 0.6762]], "relaxed_in": "r²SCAN+U+rVV10 (U = 1.7 eV on Mn)", "starting_structure": "a calculated one from the Alexandria database"}, "values": {"electron_mass_mₑ": null, "hole_mass_mₑ": null}, "ground_state": {"method": "r²SCAN+U+rVV10", "program": "dft", "energy_above_hull_meV_per_atom": 120, "magnetic_order": "ferromagnetic", "kind_of_order_is_decided_in_this_method": false}, "notes_on_the_results": {"notes": ["Carrier masses, by BoltzTraP2 on the DFT code's bands in r²SCAN+U+rVV10 without spin–orbit coupling, whose gap is 0.10 eV. They are averaged over the carriers in all of a band edge's valleys at 300 K, with one relaxation time. Below, k is in the reciprocal axes of the conventional cell. The figures in these notes are only a guide, and aren't given as values.", "Electrons, whose edge lies at a point near k = (0.33, 0.16, −0.23): 0.68 mₑ at 10° from [1−1−1], 2.22 at 8° from [110] and 12.8 at 29° from [1−11], with a harmonic mean of 1.50. Their density-of-states mass, that of one band with both spins which would hold as many carriers as all their valleys do, is 2.08 mₑ. At the edge's own wavevector, the next band of its spin lies 2.79 eV higher. Among the states within 0.1 eV of the edge, that vertical distance falls to about 2.58 eV. The other spin's edge lies about 2.24 eV higher.", "Holes, whose edge lies at the zone-boundary point k = (0, 0, 0.5): 1.42 mₑ at 22° from [110], 2.67 at 7° from c and 11.3 at 2° from [1−10], with a harmonic mean of 2.57. Their density-of-states mass, that of one band with both spins which would hold as many carriers as all their valleys do, is 2.29 mₑ. At the edge's own wavevector, the next band of its spin lies 0.58 eV lower. Among the states within 0.1 eV of the edge, that vertical distance falls to about 0.41 eV. The other spin's edge lies about 0.67 eV lower.", "With a gap under 0.1 eV the masses are unsure, since a slight error in the levels could close it, or change a light mass greatly.", "The remaining notes are on the crystal's structure and ground state.", "The crystal's relaxation moved far from the starting structure.", "The crystal's strongest bonds, judged by their lengths, formed layers before its relaxation, and now form a three-dimensional network.", "The magnetic order is undecided, since the lowest states are too close to rank with confidence.", "The gap depends on the order: in r²SCAN+U+rVV10 and on the same k-points, another state, with opposed spins and no net moment, has a gap that is 0.09 eV wider."]}, "run_times": {"this_property": ["r²SCAN+U+rVV10 single point with band energies, 6 runs (12 atoms, 144 k-points, spin-polarised): from 28 s (bands at 1 k-point) to 58 s (bands at 296 k-points) on 16 vCPUs (Intel Xeon), summing to 4.4 min.", "BoltzTraP2, band interpolation and Boltzmann transport (12 atoms, 3 bands, 625 irreducible k-points): 12 s on 4 vCPUs (AMD EPYC).", "Together these used 71 vCPU-minutes."]}}